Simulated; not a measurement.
{"formula": "RhPO4", "space_group": "Imma", "property": "lattice thermal conductivity", "of": {"temperature_K": 300}, "method": {"name": "the phonons' Boltzmann equation with three-phonon, four-phonon and isotope scattering, and wave-like tunnelling between branches, on forces from r²SCAN", "program": "The DFT code, phono3py 4.13 and FourPhonon 1.3, with our own scripts for the force constants", "known_error": "Our test against measurement left out runs that failed such a check."}, "notes": ["The crystal is taken as perfectly ordered, and any mixing of its elements on one kind of site, as in a solid solution, would usually lower the conductivity, and greatly if their masses differ widely.", "An element's sites are numbered in the order in which the structure lists them.", "Wavevectors q are in the reciprocal axes of the conventional cell. After ≡ comes the shortest equivalent one.", "The remaining notes are on the crystal's structure and ground state.", "In our tests on compounds of Rh, Ir, Pd, Pt or Au with oxygen or a halogen, the gap in r²SCAN was typically 30 to 50% narrower than HSE06's, which may itself be too wide."], "caution": "Some of these results are doubtful; see the notes after them.", "values": {"conductivity_W_per_m_K": null}, "structure": {"cell": {"a": 10.419, "b": 13.165, "c": 6.413}, "sites": [["Rh", "4a", 0, 0, 0], ["Rh", "8g", 0.25, 0.1314, 0.25], ["P", "4e", 0, 0.25, 0.0808], ["P", "8g", 0.25, 0.5758, 0.25], ["O", "8h", 0, 0.1535, 0.9522], ["O", "8i", 0.1223, 0.25, 0.2267], ["O", "16j", 0.1373, 0.0069, 0.2223], ["O", "16j", 0.2243, 0.1386, 0.5604]], "relaxed_in": "r²SCAN", "starting_structure": "a calculated one from the Materials Project"}, "ground_state": {"method": "r²SCAN", "program": "dft", "energy_above_hull_meV_per_atom": 0, "magnetic_order": "none"}, "notes_on_the_results": {"notes": ["The conductivity isn't settled, since the mesh of phonons is too coarse for it.", "The solution itself came to 21.5 W/(m K), as a mean over directions. That and the figures below may be far off, and count as no values. The force constants were fitted to the forces in 40 randomly displaced supercells, with Born charges found by perturbation theory with r²SCAN.", "By direction, the solution came to 15.3 W/(m K) along a, 22.8 along b and 26.3 along c.", "The heat capacity is 2.16 MJ/(m³ K). In displacements as large as classical thermal motion's, the cubic forces are 13% of the harmonic ones. The strongest bonds set that figure, which says little of a loosely held atom. Over all the modes, most of which carry little heat, the phonons' widths are on average 0.7% of their frequencies. Four-phonon collisions make 4% of the scattering of those that carry the heat.", "Half of the heat is carried by phonons below 72 cm⁻¹, and nine tenths below 149, in a spectrum that reaches 1278 and whose widest gap runs from 704 to 786. Half is carried by free paths of over 160 nm, in modes that hold 0.69% of the heat capacity. Half is carried by phonons that are faster than 3.5 km/s, and half by those that live longer than 39 ps. These medians follow whichever modes still carry the heat, so more scattering can raise them.", "By frequency, in steps of 25 cm⁻¹ from zero, the shares of the heat are 7, 18, 27, 26, 8, 4, 2, 2 and 1%, with 4% above 225. By branch, counted from the lowest at each wavevector, the first 6 carry 28, 27, 22, 6, 2 and 1%, and the other 102 together 14%.", "These are the 8 modes with the largest shares of the heat on this mesh of 126 wavevectors, each with its number of equivalent wavevectors, its frequency, speed and lifetime, and their joint share: branch 3 at q = (0, 1/3, 1/7), ×4, 75 cm⁻¹, 6.3 km/s, 58 ps, 4.6%; branch 1 at q = (0, 0, 1/7), ×2, 24 cm⁻¹, 3.4 km/s, 360 ps, 4.1%; branch 3 at q = (0, 1/3, 0), ×2, 65 cm⁻¹, 7.3 km/s, 60 ps, 3.8%; branch 2 at q = (0, 1/3, 0), ×2, 31 cm⁻¹, 3.6 km/s, 210 ps, 3.4%; branch 1 at q = (0, 1/3, 0), ×2, 25 cm⁻¹, 3.0 km/s, 290 ps, 3.2%; branch 3 at q = (0, 0, 1/7), ×2, 59 cm⁻¹, 7.2 km/s, 55 ps, 2.8%; branch 1 at q = (1/3, 0, 1/7), ×4, 45 cm⁻¹, 3.3 km/s, 98 ps, 2.8%; branch 2 at q = (1/3, 1/3, 1/7), ×8, 68 cm⁻¹, 4.1 km/s, 39 ps, 2.7%. The modes nearest Γ also stand for the longer waves that the mesh misses, so their shares, and those of the lowest frequencies, depend on the mesh.", "It would be 4% higher without four-phonon scattering, the same with one isotope of each element, and the same by relaxation times. Tunnelling between modes gives 1% of it, or 0.31 W/(m K), which is left out of the shares of the heat above. Our own correction for the longest sound waves, which phono3py's mesh samples poorly, gives 19% of the conductivity. In grains of 100 nm, whose walls scatter every phonon, it is 8.52 W/(m K), or 40% as much. That includes 0.32 W/(m K) of tunnelling, which was calculated again with the walls' scattering added to the modes' widths. Of the heat in those grains, tunnelling aside, half is carried below 94 cm⁻¹ and nine tenths below 230, and the lowest three branches carry 53%. With tunnelling, the conductivity within such a grain is 5.66 W/(m K) along a, 8.61 along b and 11.3 along c.", "By the fitted force constants, the lowest optical mode at Γ is 89 cm⁻¹, moving the atoms mostly along c, with 51% of its kinetic energy on Rh (51% on Rh2), 34% on O (20% on O4 and 13% on O3) and 15% on P (15% on P2); and the lowest mode of the waves that double the cell, at the zone-boundary point q = (0, 0, 1) ≡ (0, 1, 0), is 63 cm⁻¹, moving the atoms mostly along c, with 58% of its kinetic energy on Rh (35% on Rh2 and 23% on Rh1), 30% on O (14% on O3 and 13% on O4) and 12% on P (12% on P2). A mode can be low because its atoms are heavy, so these shares needn't show which atom is held most loosely.", "A separate calculation of its harmonic spectrum, by frozen waves, found no imaginary mode at its own wavevectors."]}, "run_times": {"this_property": ["Drawing of randomly displaced supercells: 3 s on 4 vCPUs (AMD EPYC).", "r²SCAN single point, 44 runs: from 16 s (108 atoms, 4 k-points) to 94 s (180 atoms, 9 k-points) on 16 vCPUs, summing to 26 min.", "r²SCAN DFPT permittivity and Born charges with their ground state (36 atoms, 45 k-points, further k-points of its own for the field's response): 97 s on 16 vCPUs (AMD EPYC).", "phono3py and FourPhonon, phonon Boltzmann transport with three-phonon scattering and randomly sampled four-phonon processes, after a fit of force constants to given forces (36 atoms, 126 three-phonon q-points): 7.1 min on 16 vCPUs (Intel Xeon).", "Together these used 9.2 vCPU-hours."]}}